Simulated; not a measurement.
{"formula": "Na2PmAcTe4", "space_group": "P2/m", "property": "effective masses", "method": {"name": "r²SCAN+rVV10 without spin–orbit coupling or phonons, as the bare bands' conductivity masses, averaged over each edge's carriers at 300 K", "program": "Our DFT code and BoltzTraP2 26.3.1", "known_error": "We have no test with 4f electrons in the core, and in our tests against HSE06 with spin–orbit coupling, r²SCAN's mean masses were 8% off for the electrons of 12 semiconductors and 13% off for the holes of nine, which were mostly too light."}, "notes": ["A carrier's mass is the harmonic mean over directions.", "The distance to the next band is the least at one k-point, among the states within 0.1 eV of the edge.", "Spin–orbit coupling on its heavy atoms can change the masses markedly.", "Real 4f levels, which are left out, can lie within the gap, and then take the place of a band edge.", "Coordinates of k are in the reciprocal axes of the conventional cell.", "The remaining notes are on the crystal's structure and ground state.", "Pm is calculated as trivalent, with its 4f electrons held in the core, so their moment and levels are left out. Its PAW file is pslibrary's, regenerated with an added f projector that was set by agreement with VASP.", "The gap in r²SCAN+rVV10 is typically 20 to 30% too narrow, by our tests.", "With spin–orbit coupling a gap in r²SCAN+rVV10 is usually too narrow, so it needn't be nearer the real one than the gap without.", "The ground state's values with spin–orbit coupling are our DFT code's without it, plus the changes that VASP finds in r²SCAN, since our DFT code can't add it with our PAW files that hold 4f electrons in the core."], "caution": "The crystal's structure or ground state is in some doubt; see the notes after the results.", "structure": {"cell": {"a": 7.902, "b": 4.617, "c": 8.014, "beta": 109.7}, "sites": [["Na", "1a", 0, 0, 0], ["Na", "1f", 0, 0.5, 0.5], ["Pm", "1e", 0.5, 0.5, 0], ["Ac", "1g", 0.5, 0, 0.5], ["Te", "2m", 0.2565, 0, 0.7632], ["Te", "2n", 0.2496, 0.5, 0.2378]], "relaxed_in": "r²SCAN+rVV10", "starting_structure": "a calculated one from the Alexandria database"}, "values": {"electron_mass_mₑ": 0.5, "electron_masses_by_direction_mₑ": {"at 3° from the normal to the bc plane": 0.64, "across that direction": 0.45}, "electron_density_of_states_mass_mₑ": 0.72, "effective_density_of_conduction_states_at_300_K_per_cm3": 1.5e+19, "conduction_bottom_at": "zone-boundary point k = (0.5, 0.5, −0.5)", "distance_to_the_next_conduction_band_eV": 0.07, "hole_mass_mₑ": 0.92, "hole_masses_by_direction_mₑ": {"normal to the bc plane": 0.5, "along c": 1.6, "along b": 1.6}, "hole_density_of_states_mass_mₑ": 2.4, "effective_density_of_valence_states_at_300_K_per_cm3": 9.5e+19, "valence_top_at": "near k = (0, 0.09, 0)", "distance_to_the_next_valence_band_eV": 0.0}, "ground_state": {"method": "r²SCAN+rVV10", "program": "our DFT code", "energy_above_hull_meV_per_atom": 9, "magnetic_order_without_4f_moments": "none"}, "notes_on_the_results": {"notes": ["The valence band comes within 0.02 eV of its top at a point near k = (0.04, 0.03, −0.16) too.", "The remaining notes are on the crystal's structure and ground state.", "The ground state's band edges weren't searched for again with spin–orbit coupling, so its gap with that may be too wide."]}, "run_times": {"this_property": ["Our DFT code, r²SCAN+rVV10 single point with band energies, 6 runs (8 atoms, 32 k-points): from 15 s (bands at 63 k-points) to 42 s (bands at 320 k-points) on 16 vCPUs (Intel Xeon), summing to 2.8 min.", "Our DFT code, r²SCAN+rVV10 single point with band energies (8 atoms, 32 k-points, bands at 1 k-point): 30 s on 4 vCPUs (Intel Xeon).", "BoltzTraP2, band interpolation and Boltzmann transport (8 atoms, 5 bands, 647 irreducible k-points): 26 s on 4 vCPUs (AMD EPYC).", "Together these used 49 vCPU-minutes."]}}